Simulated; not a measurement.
{"material": "amorphous SiO₂/largely crystalline HfO₂ with an oxide layer of 75% Ta and 25% Pm", "family": "dipole layers between amorphous silica and largely crystalline hafnia", "design": {"dopant": "Pm", "codopant": "Ta", "share": 75}, "added_cations_1e14_per_cm2": {"Pm": 1.81, "Ta": 5.44}, "method": "Learned potentials made this structure. NEP89 quenched the two films, and PET-MAD relaxed them, and then, with every mass set to 25 u, melted the middle of the stack at 5000 K, held it at 3200 K for 4.5 ps, cooled it to 1400 K in 9 ps and then to 100 K, and relaxed it. r²SCAN in our DFT code at 500 eV (PAW, Γ point, dipole correction) then relaxed it for up to 12 steps, towards 0.12 eV/Å. Atoms tagged 0 stayed where the potentials put them, and those tagged 2 moved as one body. The undoped stacks' and crystalline oxides' values were calculated beforehand in our DFT code, with the same PAW files. A threshold shift is the vacuum step of a blank, which is the same stack with a layer of HfO₂, less this stack's. The learned potential is poor for open 4f shells, so it melted La in place of Pm, and only the DFT relaxation tells the two apart. There Pm is trivalent, with its 4f electrons held in the core, so their levels are left out of the gap.", "check_against_measurements": "This method missed its check: for six elements, differences between mean shifts were 0.32 V off, where 0.25 was allowed and predicting no change gives 0.44. That supports a large change's direction, and not its size. The other quantities are unchecked. No measured shift was compared for Pm.", "limits": "There is no silicon channel, gate metal or fixed charge, and the layer was put at the interface by hand. The potentials have no explicit long-range electrostatics. PET-MAD's energies favour large dipoles more than r²SCAN's do, so it probably exaggerates differences between layers. The slab's free faces can set its gap. The melt's height is fixed by an assumed volume for each oxide, which the added thickness mostly repeats.", "note": "This is one small glass. Its step scatters from glass to glass by 0.6 to 1.2 V, depending on the layer, so only the mean of many is a prediction. A state's shares are as our DFT code divides it among the atoms, and another division would give other shares.", "caution": "Some of these results are doubtful; see the notes after them.", "zero_of_the_shifts": "The blank only adds HfO₂ to HfO₂, which should shift nothing, yet its vacuum step lies 0.26 ± 0.05 V from that of the stack with no layer, for an unknown cause. So the zero of these shifts is unsure by about that much, and those from the blank were mostly more negative than the measured ones. This layer's mean shift is negative from the blank and positive from the stack with no layer, so the calculation doesn't show which way it moves a threshold.", "threshold_shift_of_all_cells_V": {"mean": -0.23, "standard_error": 0.068, "cells": 128, "mean_from_the_stack_with_no_layer": 0.035}, "r2SCAN": {"vacuum_step_hafnia_less_silica_eV": -0.284, "slab_gap_eV": 3.567, "highest_filled_state_shares": {"Si": 0.0, "O": 0.94, "Hf": 0.04, "Ta": 0.01, "Pm": 0.01}, "lowest_empty_state_shares": {"Si": 0.37, "O": 0.61, "Hf": 0.0, "Ta": 0.01, "Pm": 0.0}, "threshold_shift_V": -1.5, "largest_force_left_eV_per_angstrom": 0.082, "dopants": {"Pm": {"effective_coordination_number": 6.2, "oxygen_bond_angstrom": 2.39, "share_of_its_oxygens_on_Si": 0.17, "share_of_its_oxygens_on_Hf": 0.5}, "Ta": {"effective_coordination_number": 5.3, "oxygen_bond_angstrom": 1.954, "share_of_its_oxygens_on_Si": 0.24, "share_of_its_oxygens_on_Hf": 0.59}}, "Si_O_Si_bridges": 44, "oxygens_on_one_Si": 7, "O_O_bonds": 0}, "structure_from_the_learned_potentials": {"cell_angstrom": [10.5, 10.5, 30.0], "elements": "Si Si Si O O Si O Si O O O O O Si O Si O Si O O O Si O O Si O O O O O Si Si Si O Si Si O Si O O O O Si O Si O O O O O Si Si O O O Si Si O O O Si O O Si O O O O O O O O O O Hf O Hf Hf Hf O O Hf O O O O O O Hf Hf O Hf Hf O O Hf Hf O O Hf Hf Hf O O O Hf O Hf O Hf Hf O O O O O Hf O O Hf O O O O O O O O O O Hf O O O O O Hf O O Hf O O O Hf Ta O Ta O O Ta Pm O O Ta O O O O Ta Pm Ta O O O O O O O O O", "tags": "01111111100001010101110111110010001100111110011111000000000100001001011121112222112112211221212212122121211122121112112211112121121122212122222111111111111111111111111111", "positions_angstrom": [[6.223, 4.49, 6.687], [5.614, 4.302, 9.596], [8.256, 2.816, 10.697], [4.018, 3.621, 13.932], [2.672, 5.55, 15.239], [2.576, 5.239, 10.034], [1.215, 4.758, 9.297], [0.368, 7.479, 12.74], [0.452, 7.606, 11.104], [4.187, 0.811, 6.037], [7.568, 8.087, 6.138], [6.368, 3.982, 8.215], [7.666, 4.291, 5.939], [4.936, 7.58, 12.606], [9.73, 7.758, 7.62], [5.788, 1.45, 11.415], [4.166, 2.169, 8.231], [8.142, 4.057, 13.486], [9.373, 4.705, 7.874], [8.354, 2.863, 12.302], [2.447, 0.497, 13.003], [2.646, 9.431, 12.648], [4.89, 8.663, 6.492], [1.433, 8.574, 13.341], [7.919, 7.067, 12.528], [6.332, 5.605, 10.161], [7.772, 7.511, 10.944], [6.854, 0.275, 11.014], [3.679, 10.112, 8.33], [10.27, 10.38, 7.347], [7.508, 0.2, 9.468], [9.988, 9.17, 8.361], [6.169, 7.696, 6.947], [6.127, 0.39, 8.512], [6.413, 7.236, 10.092], [5.38, 2.828, 14.148], [9.416, 6.224, 5.59], [9.2, 7.764, 6.085], [9.442, 3.759, 10.19], [2.521, 4.696, 11.521], [4.127, 8.917, 13.126], [0.911, 6.047, 13.212], [1.663, 8.158, 10.172], [8.571, 9.499, 9.038], [10.389, 3.931, 8.886], [5.168, 7.781, 10.972], [8.4, 1.576, 9.645], [6.389, 2.985, 10.599], [2.578, 6.862, 9.744], [10.396, 0.304, 14.253], [9.216, 4.729, 6.244], [3.746, 9.859, 6.71], [6.428, 7.874, 8.571], [5.076, 3.48, 6.082], [2.205, 9.547, 6.17], [0.645, 10.102, 6.014], [0.906, 2.618, 6.344], [0.977, 9.071, 8.981], [0.717, 1.18, 5.542], [4.03, 4.576, 9.489], [3.995, 2.358, 6.611], [5.842, 6.102, 6.649], [2.51, 2.918, 6.219], [4.596, 0.791, 8.993], [4.458, 1.112, 10.567], [0.59, 2.769, 7.964], [10.373, 3.712, 5.668], [2.556, 9.19, 11.042], [10.183, 8.895, 5.319], [6.479, 7.482, 13.203], [5.567, 1.702, 12.946], [4.001, 6.328, 12.974], [9.772, 4.66, 22.859], [9.337, 8.487, 18.836], [7.949, 4.823, 19.244], [9.687, 3.505, 18.821], [1.023, 0.525, 23.152], [6.272, 8.434, 24.249], [2.768, 3.187, 24.251], [6.272, 9.907, 22.86], [4.548, 0.815, 20.952], [9.768, 2.236, 20.547], [6.271, 1.935, 22.666], [1.156, 0.834, 20.988], [4.505, 6.146, 21.0], [4.52, 1.89, 24.624], [1.022, 1.895, 24.624], [4.44, 8.621, 20.56], [6.134, 2.242, 20.486], [9.772, 3.189, 24.251], [2.773, 9.91, 22.866], [9.793, 7.352, 20.619], [6.269, 3.186, 24.251], [9.78, 0.616, 19.369], [1.022, 7.143, 24.625], [9.775, 8.438, 24.253], [9.607, 7.178, 17.212], [2.772, 1.938, 22.666], [2.662, 6.159, 19.057], [4.521, 0.524, 23.151], [4.519, 5.772, 23.144], [9.46, 10.366, 15.985], [6.275, 7.184, 22.662], [6.34, 6.282, 19.098], [8.018, 1.891, 24.622], [1.143, 10.128, 19.091], [8.007, 3.275, 20.7], [2.815, 2.167, 20.537], [8.023, 7.141, 24.618], [1.021, 5.777, 23.148], [6.238, 7.558, 20.606], [1.018, 4.338, 24.678], [6.369, 9.286, 19.363], [0.998, 3.34, 20.669], [0.825, 4.346, 17.116], [4.52, 4.332, 24.672], [1.056, 4.75, 19.218], [1.032, 6.049, 21.037], [9.778, 1.94, 22.668], [2.772, 8.436, 24.251], [4.344, 5.233, 17.328], [0.964, 7.121, 16.901], [8.575, 5.367, 17.153], [4.49, 3.379, 20.827], [8.02, 4.333, 24.674], [8.069, 5.994, 20.987], [9.774, 9.91, 22.864], [8.956, 8.46, 15.913], [2.744, 8.806, 18.854], [6.271, 4.657, 22.859], [2.685, 7.494, 20.546], [7.605, 0.72, 15.336], [4.523, 7.139, 24.618], [2.77, 7.187, 22.664], [9.782, 7.189, 22.665], [2.401, 1.321, 15.729], [8.02, 5.772, 23.147], [0.911, 8.61, 20.551], [2.768, 4.66, 22.863], [8.021, 0.522, 23.151], [4.524, 9.58, 24.676], [8.02, 9.582, 24.677], [1.024, 9.586, 24.681], [4.567, 4.924, 19.289], [2.538, 4.999, 13.465], [9.29, 7.736, 13.09], [1.375, 1.45, 14.277], [7.831, 0.753, 20.924], [10.209, 1.962, 16.203], [6.735, 1.392, 16.8], [3.145, 7.284, 16.816], [7.935, 0.051, 17.674], [6.218, 3.749, 19.042], [9.612, 3.655, 16.598], [5.292, 2.18, 15.652], [8.104, 8.562, 20.968], [7.798, 2.838, 17.087], [0.476, 10.008, 17.264], [4.456, 10.012, 19.022], [3.093, 3.504, 16.462], [8.174, 9.928, 19.506], [2.853, 0.818, 18.957], [9.181, 4.032, 14.709], [5.695, 1.194, 18.616], [4.689, 9.465, 17.324], [8.131, 5.456, 12.67], [6.662, 3.792, 14.059], [1.46, 3.322, 13.905], [9.89, 6.04, 19.112], [2.842, 3.587, 18.93]]}, "structure_after_r2SCAN": {"cell_angstrom": [10.5, 10.5, 30.0], "elements": "Si Si Si O O Si O Si O O O O O Si O Si O Si O O O Si O O Si O O O O O Si Si Si O Si Si O Si O O O O Si O Si O O O O O Si Si O O O Si Si O O O Si O O Si O O O O O O O O O O Hf O Hf Hf Hf O O Hf O O O O O O Hf Hf O Hf Hf O O Hf Hf O O Hf Hf Hf O O O Hf O Hf O Hf Hf O O O O O Hf O O Hf O O O O O O O O O O Hf O O O O O Hf O O Hf O O O Hf Ta O Ta O O Ta Pm O O Ta O O O O Ta Pm Ta O O O O O O O O O", "tags": "01111111100001010101110111110010001100111110011111000000000100001001011121112222112112211221212212122121211122121112112211112121121122212122222111111111111111111111111111", "positions_angstrom": [[6.223, 4.49, 6.687], [5.597, 4.323, 9.581], [8.241, 2.812, 10.66], [4.042, 3.702, 13.877], [2.691, 5.638, 15.13], [2.571, 5.257, 9.989], [1.204, 4.794, 9.246], [0.359, 7.463, 12.71], [0.447, 7.608, 11.078], [4.187, 0.811, 6.037], [7.568, 8.087, 6.138], [6.368, 3.982, 8.215], [7.666, 4.291, 5.939], [4.922, 7.597, 12.562], [9.73, 7.758, 7.62], [5.782, 1.453, 11.41], [4.166, 2.169, 8.231], [8.141, 4.072, 13.393], [9.373, 4.705, 7.874], [8.338, 2.835, 12.257], [2.418, 0.489, 13.092], [2.628, 9.45, 12.675], [4.89, 8.663, 6.492], [1.446, 8.52, 13.324], [7.912, 7.061, 12.481], [6.31, 5.62, 10.156], [7.778, 7.527, 10.905], [6.866, 0.296, 11.01], [3.679, 10.112, 8.33], [10.27, 10.38, 7.347], [7.506, 0.202, 9.464], [9.988, 9.17, 8.361], [6.169, 7.696, 6.947], [6.127, 0.39, 8.512], [6.408, 7.248, 10.085], [5.381, 2.886, 14.104], [9.416, 6.224, 5.59], [9.2, 7.764, 6.085], [9.441, 3.748, 10.178], [2.515, 4.657, 11.45], [4.124, 8.923, 13.112], [0.868, 6.007, 13.143], [1.669, 8.176, 10.179], [8.571, 9.499, 9.038], [10.389, 3.931, 8.886], [5.172, 7.838, 10.936], [8.382, 1.588, 9.595], [6.373, 2.993, 10.574], [2.584, 6.885, 9.729], [10.424, 0.19, 14.134], [9.216, 4.729, 6.244], [3.746, 9.859, 6.71], [6.428, 7.874, 8.571], [5.076, 3.48, 6.082], [2.205, 9.547, 6.17], [0.645, 10.102, 6.014], [0.906, 2.618, 6.344], [0.977, 9.071, 8.981], [0.717, 1.18, 5.542], [4.022, 4.608, 9.416], [3.995, 2.358, 6.611], [5.842, 6.102, 6.649], [2.51, 2.918, 6.219], [4.596, 0.791, 8.993], [4.456, 1.106, 10.564], [0.59, 2.769, 7.964], [10.373, 3.712, 5.668], [2.535, 9.223, 11.054], [10.183, 8.895, 5.319], [6.465, 7.455, 13.156], [5.55, 1.732, 12.932], [3.972, 6.341, 12.848], [9.755, 4.708, 22.667], [9.308, 8.484, 18.658], [7.94, 4.823, 19.054], [9.747, 3.49, 18.623], [1.006, 0.573, 22.96], [6.255, 8.481, 24.057], [2.751, 3.234, 24.059], [6.255, 9.955, 22.668], [4.541, 0.84, 20.771], [9.792, 2.258, 20.365], [6.254, 1.982, 22.474], [1.146, 0.876, 20.781], [4.503, 6.175, 20.801], [4.503, 1.938, 24.432], [1.005, 1.943, 24.432], [4.412, 8.635, 20.351], [6.12, 2.245, 20.307], [9.754, 3.236, 24.06], [2.756, 9.958, 22.674], [9.771, 7.364, 20.429], [6.252, 3.233, 24.059], [9.757, 0.602, 19.246], [1.005, 7.191, 24.433], [9.758, 8.486, 24.061], [9.618, 7.192, 17.037], [2.755, 1.985, 22.474], [2.667, 6.161, 18.878], [4.504, 0.571, 22.959], [4.502, 5.819, 22.953], [9.391, 10.34, 15.796], [6.258, 7.231, 22.47], [6.347, 6.275, 18.912], [8.001, 1.938, 24.431], [1.122, 10.139, 18.905], [8.021, 3.298, 20.49], [2.82, 2.17, 20.335], [8.006, 7.188, 24.426], [1.004, 5.824, 22.957], [6.231, 7.565, 20.413], [1.001, 4.385, 24.486], [6.353, 9.262, 19.157], [1.014, 3.373, 20.499], [0.875, 4.354, 16.926], [4.503, 4.379, 24.48], [1.065, 4.759, 19.041], [1.024, 6.076, 20.84], [9.761, 1.987, 22.476], [2.755, 8.483, 24.059], [4.37, 5.285, 17.165], [0.964, 7.188, 16.751], [8.612, 5.352, 16.963], [4.481, 3.398, 20.636], [8.003, 4.38, 24.482], [8.047, 6.024, 20.787], [9.757, 9.958, 22.673], [8.902, 8.452, 15.746], [2.684, 8.786, 18.668], [6.254, 4.705, 22.667], [2.649, 7.513, 20.364], [7.539, 0.751, 15.176], [4.506, 7.186, 24.426], [2.753, 7.235, 22.472], [9.765, 7.237, 22.473], [2.446, 1.406, 15.749], [8.003, 5.82, 22.955], [0.876, 8.633, 20.375], [2.752, 4.707, 22.671], [8.004, 0.569, 22.96], [4.507, 9.628, 24.484], [8.003, 9.63, 24.485], [1.007, 9.633, 24.489], [4.574, 4.925, 19.112], [2.523, 5.017, 13.39], [9.281, 7.712, 13.054], [1.309, 1.483, 14.374], [7.768, 0.776, 20.73], [10.286, 1.998, 15.877], [6.744, 1.441, 16.675], [3.171, 7.259, 16.755], [7.925, 0.088, 17.52], [6.214, 3.726, 18.84], [9.652, 3.672, 16.446], [5.268, 2.279, 15.615], [8.091, 8.592, 20.806], [7.88, 2.839, 16.959], [0.404, 10.088, 17.096], [4.432, 9.963, 18.802], [3.088, 3.616, 16.289], [8.151, 9.935, 19.343], [2.855, 0.784, 18.784], [9.212, 4.081, 14.574], [5.646, 1.157, 18.409], [4.612, 9.286, 17.138], [8.113, 5.445, 12.542], [6.673, 3.829, 13.996], [1.513, 3.335, 13.895], [9.883, 6.029, 18.932], [2.848, 3.576, 18.707]]}, "notes_on_the_results": {"known_limit": "Where our DFT code holds a lanthanide's 4f shell in the core, it uses pslibrary's PAW files with an added f projector. That projector was set by agreement with VASP, so a repeat in VASP isn't wholly independent. "}, "run_times": ["melt and quench of 2 cells with the learned potential PET-MAD, 64 runs (170 atoms): 2,063 to 6,745 s each on 4 vCPUs (AMD EPYC, Intel Xeon).", "r²SCAN relaxation in our DFT code, 128 runs (170 atoms): 132 to 729 s each on 16 vCPUs (AMD EPYC, Intel Xeon).", "HSE06 single point in our DFT code, 4 runs (170 atoms): 686 to 1,830 s each on 16 vCPUs (AMD EPYC, Intel Xeon)."]}